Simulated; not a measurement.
{"material": "amorphous SiO₂/largely crystalline HfO₂ with an oxide layer of 50% Ga and 50% Sn, at 3.6×10¹⁴ cations/cm²", "family": "thinner and thicker dipole layers between amorphous silica and largely crystalline hafnia", "design": {"dopant": "Sn", "codopant": "Ga", "share": 50, "cations": 4}, "added_cations_1e14_per_cm2": {"Ga": 1.81, "Sn": 1.81}, "method": "Learned potentials made this structure. NEP89 quenched the two films, and PET-MAD relaxed them, and then, with every mass set to 25 u, melted the middle of the stack at 5000 K, held it at 3200 K for 4.5 ps, cooled it to 1400 K in 9 ps and then to 100 K, and relaxed it. r²SCAN at 500 eV (PAW, Γ point, dipole correction) then relaxed it for up to 12 steps, towards 0.12 eV/Å. Atoms tagged 0 stayed where the potentials put them, and those tagged 2 moved as one body. The undoped stacks' and crystalline oxides' values were calculated beforehand in the DFT code, with the same PAW files. A threshold shift is the vacuum step of a blank, which is the same stack with a layer of HfO₂, less this stack's. The blank's layer has as many cations as this one. What HSE06 adds to the blank is taken from a blank with eight. No cell was tested for whether bonds still join the silica to the hafnia.", "check_against_measurements": "At this dose the method failed its check. With La, Al and Y, mean shifts from the blank were 0.165 V off, where predicting no shift gives 0.166, though the three came out in the measured order. From the stack with no layer, which wasn't the check's zero, they were 0.05 V off. The measured values were interpolated or scaled from other doses, and the other elements and quantities are unchecked at this one. No measured shift was compared for Ga. No measured shift was compared for Sn.", "limits": "There is no silicon channel, gate metal or fixed charge, and the layer was put at the interface by hand. The potentials have no explicit long-range electrostatics. PET-MAD's energies favour large dipoles more than r²SCAN's do, so it probably exaggerates differences between layers. The slab's free faces can set its gap. The melt's height is fixed by an assumed volume for each oxide, which the added thickness mostly repeats.", "note": "This is one small glass. Its step scatters from glass to glass by 0.6 to 1.2 V, depending on the layer, so only the mean of many is a prediction. A state's shares are as the DFT code divides it among the atoms, and another division would give other shares.", "zero_of_the_shifts": "The blank only adds HfO₂ to HfO₂, which should shift nothing, yet its vacuum step lies 0.21 ± 0.05 V from that of the stack with no layer, for an unknown cause. So the zero of these shifts is unsure by about that much, and those from the blank were mostly more negative than the measured ones.", "threshold_shift_of_all_cells_V": {"mean": 0.028, "standard_error": 0.079, "cells": 119, "mean_from_the_stack_with_no_layer": 0.277}, "r2SCAN": {"vacuum_step_hafnia_less_silica_eV": -1.725, "slab_gap_eV": 3.877, "highest_filled_state_shares": {"O": 0.96, "Si": 0.0, "Hf": 0.04, "Ga": 0.0, "Sn": 0.0}, "lowest_empty_state_shares": {"O": 0.58, "Si": 0.04, "Hf": 0.16, "Ga": 0.04, "Sn": 0.17}, "threshold_shift_V": 0.537, "largest_force_left_eV_per_angstrom": 0.1, "dopants": {"Ga": {"effective_coordination_number": 4.33, "oxygen_bond_angstrom": 1.888, "share_of_its_oxygens_on_Si": 0.33, "share_of_its_oxygens_on_Hf": 0.67}, "Sn": {"effective_coordination_number": 5.11, "oxygen_bond_angstrom": 2.051, "share_of_its_oxygens_on_Si": 0.64, "share_of_its_oxygens_on_Hf": 0.27}}, "Si_O_Si_bridges": 39, "oxygens_on_one_Si": 18, "O_O_bonds": 0}, "structure_from_the_learned_potentials": {"cell_angstrom": [10.5, 10.5, 28.0], "elements": "O O O O O O Si O O O O O Si Si O O Si O O Si O O Si Si O O O Si O Si Si O O O O O Si O O O Si O O Si Si Si O Si Si Si Si Si O O Si Si O O O O O Si O O Si O O O O O O O Hf O Hf Hf O Hf Hf Hf O Hf O O O O O O O Hf Hf O Hf Hf O O O O Hf O O O Hf O O O O Hf O O O O O Hf O O O Hf Hf Hf O Hf O O O Hf Hf O O O O O O O O O O Hf Hf O O O Hf O Ga O O Sn Ga O O O O Sn O", "tags": "11011101000011110100001111110101011001101010001011111001111110011000000121112121222212212121211121221121211211122111211112222122112212222121112211111111111", "positions_angstrom": [[4.524, 4.212, 13.708], [2.018, 1.972, 12.582], [5.738, 10.232, 6.348], [5.172, 1.45, 15.011], [0.772, 6.612, 12.202], [5.116, 2.449, 9.734], [6.43, 6.566, 7.576], [9.249, 5.928, 10.588], [1.25, 0.537, 7.461], [0.655, 1.933, 5.341], [3.642, 8.702, 6.786], [6.142, 5.999, 9.098], [7.43, 6.629, 15.277], [5.058, 6.767, 10.069], [10.054, 1.358, 9.165], [7.417, 9.361, 11.942], [0.728, 7.141, 7.977], [2.356, 2.065, 9.33], [9.621, 7.134, 5.431], [8.644, 1.46, 8.316], [10.139, 5.967, 7.735], [3.02, 0.403, 5.668], [4.214, 8.963, 16.997], [8.825, 4.083, 14.283], [9.28, 0.53, 12.002], [8.623, 5.404, 15.36], [9.814, 8.514, 11.077], [1.515, 6.404, 13.611], [0.461, 9.756, 5.236], [6.545, 8.049, 12.004], [0.999, 1.764, 8.498], [5.772, 8.104, 10.605], [2.16, 6.698, 7.325], [0.912, 7.151, 9.589], [6.871, 1.51, 11.51], [4.944, 6.432, 6.862], [1.363, 0.512, 5.845], [7.675, 2.449, 9.134], [0.113, 9.232, 13.447], [7.773, 0.113, 8.089], [3.858, 1.398, 9.495], [8.379, 9.39, 5.919], [7.207, 6.525, 12.072], [7.14, 9.61, 6.976], [4.124, 10.233, 6.726], [3.674, 7.267, 7.497], [7.359, 0.414, 13.914], [10.28, 2.947, 6.326], [10.428, 7.036, 10.863], [10.33, 9.785, 11.96], [2.516, 0.54, 11.977], [6.643, 2.635, 10.352], [7.083, 4.103, 10.974], [0.056, 8.493, 7.382], [9.87, 8.713, 5.929], [7.697, 0.394, 12.353], [1.212, 10.323, 11.308], [0.591, 10.066, 18.306], [4.456, 5.882, 11.277], [8.186, 7.785, 14.489], [10.186, 3.304, 14.562], [9.252, 5.818, 6.378], [8.962, 2.128, 6.864], [5.784, 9.286, 17.449], [8.085, 5.269, 11.52], [9.746, 4.379, 5.735], [3.961, 7.389, 9.092], [6.796, 8.162, 7.64], [7.65, 5.815, 6.784], [4.055, 0.388, 8.219], [0.745, 3.134, 7.641], [3.71, 0.601, 10.881], [5.185, 6.714, 21.234], [8.684, 1.705, 19.113], [6.425, 0.11, 15.578], [5.076, 5.562, 17.586], [5.184, 2.83, 22.708], [6.984, 8.188, 18.647], [3.434, 4.126, 22.338], [1.68, 0.576, 16.987], [1.685, 2.831, 22.71], [6.936, 9.378, 22.335], [10.435, 0.348, 20.949], [6.934, 2.877, 20.753], [6.948, 4.552, 17.242], [5.187, 8.083, 22.705], [5.184, 0.023, 22.76], [8.898, 4.695, 12.799], [3.433, 2.876, 20.753], [1.592, 2.99, 14.178], [3.435, 9.377, 22.335], [8.487, 9.518, 18.712], [6.932, 4.127, 22.337], [10.384, 2.967, 18.598], [3.303, 10.106, 17.65], [0.259, 4.751, 17.478], [3.435, 0.349, 20.946], [5.969, 5.938, 15.019], [8.683, 6.713, 21.235], [10.438, 8.127, 20.749], [1.83, 2.129, 18.792], [4.482, 9.3, 15.414], [10.435, 9.374, 22.336], [3.035, 4.976, 17.807], [3.436, 5.599, 20.948], [10.141, 7.396, 17.019], [5.45, 6.903, 19.026], [1.684, 6.713, 21.233], [10.271, 1.688, 17.086], [1.961, 4.89, 13.848], [5.512, 7.944, 13.241], [8.685, 8.082, 22.706], [8.684, 0.024, 22.764], [6.874, 2.928, 18.578], [2.242, 2.099, 15.782], [0.775, 6.883, 14.978], [10.436, 2.874, 20.755], [8.812, 5.56, 17.548], [10.269, 8.439, 18.767], [3.713, 3.041, 18.611], [8.72, 9.903, 16.067], [5.186, 1.464, 21.235], [3.436, 8.126, 20.751], [1.684, 5.272, 22.76], [5.184, 5.273, 22.762], [5.62, 3.314, 15.062], [1.685, 1.463, 21.237], [8.686, 2.832, 22.71], [2.956, 7.245, 13.716], [5.235, 4.318, 19.157], [8.681, 5.273, 22.764], [6.933, 5.599, 20.948], [1.392, 7.054, 18.968], [6.938, 8.127, 20.75], [1.684, 8.081, 22.704], [6.937, 0.351, 20.947], [1.686, 0.022, 22.763], [1.666, 6.319, 17.209], [10.434, 4.127, 22.339], [1.476, 9.481, 15.659], [3.644, 7.398, 17.01], [8.635, 6.899, 19.106], [8.687, 1.464, 21.238], [10.432, 5.599, 20.95], [8.813, 0.543, 17.55], [3.154, 10.181, 13.14], [7.154, 1.424, 17.014], [4.699, 6.122, 13.245], [2.901, 9.059, 14.436], [4.734, 3.463, 16.848], [7.303, 7.04, 16.887], [5.187, 1.752, 19.073], [8.702, 4.12, 18.889], [9.985, 8.583, 15.196], [7.501, 3.242, 14.499]]}, "structure_after_r2SCAN": {"cell_angstrom": [10.5, 10.5, 28.0], "elements": "O O O O O O Si O O O O O Si Si O O Si O O Si O O Si Si O O O Si O Si Si O O O O O Si O O O Si O O Si Si Si O Si Si Si Si Si O O Si Si O O O O O Si O O Si O O O O O O O Hf O Hf Hf O Hf Hf Hf O Hf O O O O O O O Hf Hf O Hf Hf O O O O Hf O O O Hf O O O O Hf O O O O O Hf O O O Hf Hf Hf O Hf O O O Hf Hf O O O O O O O O O O Hf Hf O O O Hf O Ga O O Sn Ga O O O O Sn O", "tags": "11011101000011110100001111110101011001101010001011111001111110011000000121112121222212212121211121221121211211122111211112222122112212222121112211111111111", "positions_angstrom": [[4.514, 4.181, 13.731], [1.998, 1.808, 12.626], [5.738, 10.232, 6.348], [5.212, 1.368, 15.126], [0.863, 6.573, 12.223], [5.122, 2.395, 9.803], [6.43, 6.566, 7.576], [9.328, 5.817, 10.654], [1.25, 0.537, 7.461], [0.655, 1.933, 5.341], [3.642, 8.702, 6.786], [6.142, 5.999, 9.098], [7.474, 6.557, 15.37], [5.061, 6.766, 10.071], [10.054, 1.358, 9.16], [7.394, 9.356, 12.011], [0.728, 7.141, 7.977], [2.358, 2.054, 9.336], [9.621, 7.134, 5.431], [8.644, 1.46, 8.316], [10.139, 5.967, 7.735], [3.02, 0.403, 5.668], [4.286, 8.926, 17.056], [8.796, 4.016, 14.362], [9.306, 0.466, 12.032], [8.66, 5.321, 15.463], [9.778, 8.405, 11.185], [1.541, 6.307, 13.656], [0.461, 9.756, 5.236], [6.558, 8.024, 12.014], [0.999, 1.764, 8.498], [5.785, 8.095, 10.616], [2.16, 6.698, 7.325], [0.898, 7.156, 9.596], [6.912, 1.504, 11.571], [4.944, 6.432, 6.862], [1.363, 0.512, 5.845], [7.674, 2.43, 9.16], [0.114, 9.213, 13.53], [7.773, 0.113, 8.089], [3.851, 1.366, 9.515], [8.379, 9.39, 5.919], [7.257, 6.521, 12.056], [7.14, 9.61, 6.976], [4.124, 10.233, 6.726], [3.674, 7.267, 7.497], [7.433, 0.415, 13.985], [10.28, 2.947, 6.326], [10.468, 6.97, 10.904], [10.327, 9.695, 12.02], [2.516, 0.394, 11.994], [6.656, 2.606, 10.392], [7.099, 4.079, 11.008], [0.056, 8.493, 7.382], [9.87, 8.713, 5.929], [7.727, 0.377, 12.41], [1.216, 10.167, 11.336], [0.676, 10.012, 18.354], [4.485, 5.875, 11.291], [8.231, 7.709, 14.58], [10.121, 3.163, 14.601], [9.252, 5.818, 6.378], [8.962, 2.128, 6.864], [5.853, 9.228, 17.521], [8.113, 5.23, 11.565], [9.746, 4.379, 5.735], [3.961, 7.389, 9.092], [6.796, 8.162, 7.64], [7.65, 5.815, 6.784], [4.055, 0.388, 8.219], [0.745, 3.134, 7.641], [3.679, 0.528, 10.874], [5.277, 6.691, 21.333], [8.779, 1.66, 19.212], [6.52, 0.069, 15.657], [5.147, 5.518, 17.714], [5.276, 2.807, 22.806], [7.06, 8.152, 18.736], [3.526, 4.103, 22.436], [1.738, 0.501, 16.997], [1.777, 2.808, 22.808], [7.028, 9.354, 22.434], [10.527, 0.324, 21.048], [7.026, 2.853, 20.852], [7.012, 4.524, 17.391], [5.279, 8.059, 22.804], [5.276, -0.001, 22.858], [8.852, 4.669, 12.896], [3.525, 2.852, 20.851], [1.521, 2.868, 14.178], [3.527, 9.353, 22.434], [8.569, 9.478, 18.801], [7.024, 4.103, 22.436], [10.481, 2.918, 18.683], [3.392, 10.106, 17.677], [0.339, 4.709, 17.581], [3.527, 0.325, 21.044], [6.02, 5.881, 15.071], [8.775, 6.689, 21.334], [10.53, 8.104, 20.847], [1.91, 2.09, 18.898], [4.558, 9.218, 15.466], [10.527, 9.351, 22.435], [3.098, 4.935, 17.936], [3.528, 5.576, 21.047], [10.228, 7.352, 17.107], [5.536, 6.874, 19.139], [1.776, 6.689, 21.332], [10.35, 1.643, 17.172], [1.894, 4.765, 13.876], [5.538, 7.886, 13.26], [8.777, 8.058, 22.805], [8.776, 0.0, 22.863], [6.97, 2.879, 18.68], [2.243, 2.037, 15.774], [0.798, 6.818, 15.01], [10.528, 2.851, 20.854], [8.882, 5.508, 17.652], [10.351, 8.399, 18.855], [3.79, 2.996, 18.715], [8.801, 9.846, 16.149], [5.278, 1.44, 21.333], [3.528, 8.102, 20.849], [1.776, 5.249, 22.859], [5.276, 5.249, 22.86], [5.564, 3.255, 15.105], [1.776, 1.439, 21.336], [8.778, 2.808, 22.809], [3.006, 7.109, 13.815], [5.304, 4.27, 19.265], [8.773, 5.249, 22.862], [7.025, 5.575, 21.046], [1.465, 7.011, 19.066], [7.03, 8.104, 20.848], [1.776, 8.058, 22.803], [7.029, 0.327, 21.046], [1.778, -0.001, 22.861], [1.744, 6.265, 17.317], [10.526, 4.103, 22.438], [1.559, 9.408, 15.702], [3.703, 7.368, 17.108], [8.715, 6.862, 19.197], [8.779, 1.441, 21.337], [10.524, 5.576, 21.048], [8.899, 0.491, 17.634], [3.202, 10.014, 13.121], [7.243, 1.371, 17.11], [4.746, 6.072, 13.26], [2.985, 8.957, 14.48], [4.778, 3.457, 16.924], [7.366, 6.984, 16.977], [5.28, 1.717, 19.168], [8.795, 4.068, 18.982], [10.03, 8.505, 15.264], [7.446, 3.217, 14.593]]}, "run_times": ["melt and quench of 2 cells with the learned potential PET-MAD, 64 runs (155 atoms): 1,915 to 4,981 s each on 4 vCPUs (AMD EPYC, Intel Xeon).", "r²SCAN relaxation, 128 runs (155 atoms): 108 to 999 s each on 16 vCPUs (AMD EPYC, Intel Xeon).", "HSE06 single point, 4 runs (155 atoms): 549 to 798 s each on 16 vCPUs (AMD EPYC, Intel Xeon)."]}